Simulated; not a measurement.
{"material": "amorphous Nd₁O₀.₉₁N₀.₃₉ on 3C-SiC", "family": "amorphous insulators on silicon, germanium and other cubic channels", "design": {"channel": "3C-SiC", "host": "Nd", "guest": null, "share": 0.3, "nitrogen": 0.3}, "what": "one periodic stack of partly crystallised Nd₁O₀.₉₁N₀.₃₉ and 3C-SiC(001), with two interfaces", "formula": "Nd35C60N19O44Si70", "method": "A stack is periodic, with two abrupt interfaces on 3C-SiC(001), and has no native oxide, interlayer, hydrogen or fixed charge. Both of the channel's faces end in Si. The insulator has just enough extra anions to take the electrons of the faces' cut bonds. The insulator was melted and quenched between the faces by the learned potential PET-MAD, with every mass set to 25 u, under restraints that keep the channel whole, its back bonds free of anions, the anions apart and the film unpolarised. Then r²SCAN relaxed it for up to about eight steps at one k-point, with the channel's inner planes held, and lined up the two sides by the potentials at their atoms. The insulator's edges are medians over 6 cells of the glass alone, which PET-MAD quenched and r²SCAN relaxed. They are from PBE0 with 1/ε∞ of exact exchange, in one snapshot of PET-MAD's zero-point and 300 K vibrations. The channel's edges are HSE06's at r²SCAN's lattice, with the valence edge raised as spin–orbit coupling raises r²SCAN's. The code is our DFT code, but for the channel's lattice and spin–orbit shift and the glass's ε∞, which are VASP's.", "check_against_measurements": {"summary": "This method failed its check, against internal photoemission from one group on 12 channels and photoemission from seven groups on silicon. Between channels, a change in the insulator's conduction edge over the channel's valence edge was 0.68 eV off (root mean square), where 0.5 was allowed and predicting no change gives 0.70. A change of insulator was 0.69 eV off for electrons, against 0.64, and 0.87 for holes, against 0.92. Without silica, both were about twice as far off as predicting no change. Against internal photoemission, the conduction edges of insulators other than silica lay 0.5 eV too low on silicon, on average, and 0.5 eV too high on germanium. Barriers for holes were 0.7 eV too high on average, and Al₂O₃'s and HfO₂'s on silicon 0.9 to 2.3 eV too high. Nine of the alloy channels weren't compared, SiGe among them. The channel's gap, which the barrier for electrons subtracts, is unchecked, as are the density, the permittivity and the bonds.", "properties": {}}, "known_limit": "Where our DFT code holds a lanthanide's 4f shell in the core, it uses pslibrary's PAW files with an added f projector. That projector was set by agreement with VASP, so a repeat in VASP isn't wholly independent.", "caveats": ["The potential feels no long-range field, and it sets where the ions near the interface end up, and so the interface's dipole. Melting eight pairs again in r²SCAN moved their mean barriers by up to 0.7 eV, and the standard errors leave that out.", "A stack has a gap if r²SCAN gives it over 0.3 eV at its one k-point. The others are averaged in, and the mean is unsound if they are the majority.", "The learned potential treated Nd as La. DFT has Nd with its 4f shell in the core, so the edges leave out any 4f levels.", "By our own rule, a cell is partly crystallised if its cations' strongest Bragg peak is over half a perfect crystal's. Glassy ones have 0.15 to 0.4 of it, and some lie between.", "The hybrid's gaps of these glasses can miss those of real films by about 2 eV either way. Silica's is 9.9 eV against a measured 8.9 (Afanas'ev and Stesmans, 2000)."], "this_stack": {"electron_barrier_ev": 0.836, "hole_barrier_ev": -0.241, "r2scan_gap_at_one_k_point_ev": 1.432}, "mean_of_all_stacks": {"electron_barrier_ev": 0.916, "hole_barrier_ev": -0.321, "percent_with_a_gap": 90.0}, "partly_crystallised": true, "strongest_bragg_peak_of_the_cations": 0.53, "mean_atom_of_the_channel_faces": {"bonds_to_insulator_anions": 2.0, "bonds_to_insulator_cations": 0.0, "bonds_along_the_face": 0.0, "share_with_under_four_bonds": 0.0}, "largest_force_left_ev_angstrom": 0.137, "quench_ps": 13.8, "structure_from_learned_potential": {"lattice_angstrom": [[8.708, 4.354, 0.0], [-4.354, 8.708, 0.0], [0.0, 0.0, 34.09]], "sites_fractional": [["Si", 0.025, 0.0061, 0.3815], ["Si", 0.2999, 0.0993, 0.3832], ["Si", 0.1669, 0.3878, 0.3801], ["Si", 0.4633, 0.4876, 0.3911], ["Si", 0.3728, 0.7902, 0.3892], ["Si", 0.7357, 0.9152, 0.3865], ["Si", 0.6025, 0.2022, 0.3843], ["Si", 0.8875, 0.2976, 0.3851], ["Si", 0.8203, 0.6053, 0.3862], ["Si", 0.0967, 0.6974, 0.3763], ["C", 0.2459, 0.2453, 0.3505], ["C", 0.353, 0.9447, 0.3539], ["C", 0.444, 0.6467, 0.3566], ["C", 0.5405, 0.3518, 0.3546], ["C", 0.6549, 0.0496, 0.3535], ["C", 0.7544, 0.7536, 0.3549], ["C", 0.8441, 0.452, 0.3529], ["C", 0.9503, 0.1512, 0.3513], ["C", 0.0554, 0.8532, 0.3487], ["C", 0.1416, 0.5441, 0.3483], ["Si", 0.0974, 0.1986, 0.3186], ["Si", 0.2052, 0.9009, 0.3185], ["Si", 0.2988, 0.5978, 0.3195], ["Si", 0.3969, 0.2998, 0.3198], ["Si", 0.5032, 0.9966, 0.3209], ["Si", 0.5985, 0.6997, 0.3226], ["Si", 0.6936, 0.4024, 0.3211], ["Si", 0.8018, 0.1008, 0.3195], ["Si", 0.9005, 0.8016, 0.3189], ["Si", 0.9921, 0.4973, 0.3181], ["C", 0.15, 0.05, 0.2874], ["C", 0.45, 0.15, 0.2874], ["C", 0.35, 0.45, 0.2874], ["C", 0.65, 0.55, 0.2874], ["C", 0.55, 0.85, 0.2874], ["C", 0.85, 0.95, 0.2874], ["C", 0.75, 0.25, 0.2874], ["C", 0.05, 0.35, 0.2874], ["C", 0.95, 0.65, 0.2874], ["C", 0.25, 0.75, 0.2874], ["Si", 0.0, 0.0, 0.2554], ["Si", 0.3, 0.1, 0.2554], ["Si", 0.2, 0.4, 0.2554], ["Si", 0.5, 0.5, 0.2554], ["Si", 0.4, 0.8, 0.2554], ["Si", 0.7, 0.9, 0.2554], ["Si", 0.6, 0.2, 0.2554], ["Si", 0.9, 0.3, 0.2554], ["Si", 0.8, 0.6, 0.2554], ["Si", 0.1, 0.7, 0.2554], ["C", 0.25, 0.25, 0.2235], ["C", 0.35, 0.95, 0.2235], ["C", 0.45, 0.65, 0.2235], ["C", 0.55, 0.35, 0.2235], ["C", 0.65, 0.05, 0.2235], ["C", 0.75, 0.75, 0.2235], ["C", 0.85, 0.45, 0.2235], ["C", 0.95, 0.15, 0.2235], ["C", 0.05, 0.85, 0.2235], ["C", 0.15, 0.55, 0.2235], ["Si", 0.1, 0.2, 0.1916], ["Si", 0.2, 0.9, 0.1916], ["Si", 0.3, 0.6, 0.1916], ["Si", 0.4, 0.3, 0.1916], ["Si", 0.5, 1.0, 0.1916], ["Si", 0.6, 0.7, 0.1916], ["Si", 0.7, 0.4, 0.1916], ["Si", 0.8, 0.1, 0.1916], ["Si", 0.9, 0.8, 0.1916], ["Si", 1.0, 0.5, 0.1916], ["C", 0.15, 0.05, 0.1597], ["C", 0.45, 0.15, 0.1597], ["C", 0.35, 0.45, 0.1597], ["C", 0.65, 0.55, 0.1597], ["C", 0.55, 0.85, 0.1597], ["C", 0.85, 0.95, 0.1597], ["C", 0.75, 0.25, 0.1597], ["C", 0.05, 0.35, 0.1597], ["C", 0.95, 0.65, 0.1597], ["C", 0.25, 0.75, 0.1597], ["Si", 0.0, 0.0, 0.1277], ["Si", 0.3, 0.1, 0.1277], ["Si", 0.2, 0.4, 0.1277], ["Si", 0.5, 0.5, 0.1277], ["Si", 0.4, 0.8, 0.1277], ["Si", 0.7, 0.9, 0.1277], ["Si", 0.6, 0.2, 0.1277], ["Si", 0.9, 0.3, 0.1277], ["Si", 0.8, 0.6, 0.1277], ["Si", 0.1, 0.7, 0.1277], ["C", 0.25, 0.25, 0.0958], ["C", 0.35, 0.95, 0.0958], ["C", 0.45, 0.65, 0.0958], ["C", 0.55, 0.35, 0.0958], ["C", 0.65, 0.05, 0.0958], ["C", 0.75, 0.75, 0.0958], ["C", 0.85, 0.45, 0.0958], ["C", 0.95, 0.15, 0.0958], ["C", 0.05, 0.85, 0.0958], ["C", 0.15, 0.55, 0.0958], ["Si", 0.0968, 0.197, 0.0628], ["Si", 0.2008, 0.8967, 0.0641], ["Si", 0.3011, 0.5979, 0.0648], ["Si", 0.3998, 0.2991, 0.0645], ["Si", 0.4993, 0.0013, 0.0647], ["Si", 0.5975, 0.7043, 0.0652], ["Si", 0.6999, 0.4031, 0.0647], ["Si", 0.8044, 0.1037, 0.0631], ["Si", 0.9019, 0.802, 0.065], ["Si", 0.9997, 0.4986, 0.0647], ["C", 0.1492, 0.0441, 0.0308], ["C", 0.4507, 0.1496, 0.0321], ["C", 0.3495, 0.4476, 0.0323], ["C", 0.647, 0.556, 0.0334], ["C", 0.5491, 0.8537, 0.0324], ["C", 0.8563, 0.9517, 0.0305], ["C", 0.7535, 0.2585, 0.0303], ["C", 0.0457, 0.3489, 0.0309], ["C", 0.9511, 0.6519, 0.0342], ["C", 0.2537, 0.7444, 0.0327], ["Si", 0.0141, 0.968, 0.9969], ["Si", 0.302, 0.0914, 0.0006], ["Si", 0.1987, 0.396, 0.0006], ["Si", 0.4983, 0.5039, 0.003], ["Si", 0.3974, 0.805, 0.0008], ["Si", 0.6989, 0.9096, 0.0032], ["Si", 0.6012, 0.2032, 0.0027], ["Si", 0.8917, 0.3367, 0.9969], ["Si", 0.7947, 0.623, 0.0052], ["Si", 0.1087, 0.6751, 0.0022], ["O", 0.5492, 0.1931, 0.5086], ["Nd", 0.5753, 0.6963, 0.5459], ["O", 0.496, 0.7404, 0.7327], ["N", 0.7979, 0.1528, 0.5993], ["O", 0.9768, 0.9873, 0.5069], ["N", 0.152, 0.6538, 0.7904], ["Nd", 0.8418, 0.1297, 0.9062], ["Nd", 0.9345, 0.5119, 0.7399], ["O", 0.0741, 0.6734, 0.5055], ["N", 0.7895, 0.6068, 0.8834], ["Nd", 0.809, 0.1193, 0.758], ["Nd", 0.4819, 0.9854, 0.7186], ["O", 0.2876, 0.1212, 0.876], ["N", 0.9619, 0.1502, 0.6829], ["O", 0.4515, 0.1451, 0.4084], ["N", 0.0328, 0.3478, 0.4107], ["O", 0.6607, 0.2478, 0.7965], ["Nd", 0.4936, 0.0674, 0.8298], ["O", 0.6333, 0.9635, 0.7791], ["O", 0.1935, 0.3546, 0.505], ["O", 0.4417, 0.5121, 0.5272], ["O", 0.502, 0.5145, 0.8022], ["Nd", 0.9145, 0.6184, 0.6358], ["Nd", 0.3218, 0.868, 0.6249], ["Nd", 0.6782, 0.4074, 0.4701], ["Nd", 0.1789, 0.9199, 0.9103], ["O", 0.3716, 0.6422, 0.6437], ["Nd", 0.1643, 0.1909, 0.7272], ["Nd", 0.9853, 0.7799, 0.8218], ["Nd", 0.2612, 0.6625, 0.7305], ["O", 0.8911, 0.9536, 0.4073], ["Nd", 0.4885, 0.3431, 0.7543], ["N", 0.3362, 0.1697, 0.7802], ["N", 0.0239, 0.4319, 0.608], ["N", 0.0663, 0.6345, 0.6913], ["O", 0.548, 0.3524, 0.9788], ["N", 0.7414, 0.2504, 0.4125], ["O", 0.2475, 0.9409, 0.7045], ["Nd", 0.3192, 0.6182, 0.8418], ["O", 0.657, 0.0576, 0.9784], ["Nd", 0.3774, 0.2985, 0.5441], ["O", 0.7719, 0.5978, 0.5148], ["O", 0.223, 0.7258, 0.4059], ["Nd", 0.5964, 0.7009, 0.907], ["O", 0.0067, 0.9966, 0.8695], ["Nd", 0.0375, 0.1674, 0.6117], ["Nd", 0.1026, 0.1653, 0.8263], ["N", 0.1619, 0.0516, 0.4113], ["O", 0.0037, 0.0348, 0.9542], ["O", 0.2814, 0.2461, 0.6066], ["Nd", 0.5952, 0.668, 0.6725], ["N", 0.8823, 0.2933, 0.5046], ["O", 0.6928, 0.6969, 0.6053], ["O", 0.7442, 0.7634, 0.9787], ["O", 0.9348, 0.3099, 0.8688], ["Nd", 0.7711, 0.1097, 0.5312], ["O", 0.0608, 0.8131, 0.9781], ["N", 0.0532, 0.899, 0.6156], ["O", 0.8374, 0.4926, 0.9783], ["O", 0.9692, 0.6647, 0.4053], ["O", 0.9996, 0.2876, 0.7691], ["O", 0.1269, 0.7028, 0.8818], ["N", 0.48, 0.8012, 0.8526], ["O", 0.2888, 0.3975, 0.712], ["Nd", 0.2371, 0.45, 0.6437], ["O", 0.9989, 0.9949, 0.7839], ["O", 0.6698, 0.8945, 0.4296], ["O", 0.6246, 0.1882, 0.7135], ["Nd", 0.7316, 0.9337, 0.6223], ["N", 0.7688, 0.4942, 0.6864], ["Nd", 0.2963, 0.5645, 0.4675], ["Nd", 0.015, 0.8962, 0.6872], ["O", 0.8284, 0.6317, 0.7891], ["O", 0.2556, 0.2453, 0.978], ["Nd", 0.1198, 0.8555, 0.543], ["Nd", 0.6937, 0.4062, 0.8462], ["Nd", 0.7532, 0.2737, 0.6604], ["O", 0.4193, 0.8145, 0.4345], ["O", 0.4569, 0.6517, 0.9783], ["Nd", 0.8491, 0.7719, 0.4706], ["O", 0.3003, 0.4335, 0.4059], ["N", 0.1484, 0.5353, 0.9742], ["O", 0.6663, 0.8846, 0.5115], ["O", 0.7929, 0.8203, 0.6802], ["Nd", 0.9793, 0.5097, 0.91], ["Nd", 0.6165, 0.7302, 0.792], ["Nd", 0.9799, 0.4727, 0.5361], ["O", 0.4765, 0.4981, 0.8898], ["Nd", 0.4205, 0.2848, 0.9125], ["O", 0.7579, 0.5886, 0.4295], ["Nd", 0.507, 0.9907, 0.468], ["Nd", 0.0607, 0.1962, 0.4665], ["N", 0.3469, 0.9468, 0.9736], ["O", 0.3583, 0.8492, 0.5555], ["N", 0.611, 0.2067, 0.8834], ["N", 0.4999, 0.5135, 0.4387], ["O", 0.9165, 0.2809, 0.9537], ["N", 0.5228, 0.923, 0.6544]]}, "structure_after_r2scan": {"lattice_angstrom": [[8.708, 4.354, 0.0], [-4.354, 8.708, 0.0], [0.0, 0.0, 34.09]], "sites_fractional": [["Si", 0.0254, 0.0075, 0.3818], ["Si", 0.3003, 0.0997, 0.3838], ["Si", 0.1703, 0.3907, 0.3802], ["Si", 0.4668, 0.4885, 0.3894], ["Si", 0.3758, 0.795, 0.3897], ["Si", 0.7378, 0.9107, 0.3855], ["Si", 0.6036, 0.2025, 0.3841], ["Si", 0.8899, 0.2979, 0.3852], ["Si", 0.8226, 0.603, 0.3849], ["Si", 0.1003, 0.6986, 0.3761], ["C", 0.2479, 0.2466, 0.3506], ["C", 0.3535, 0.9463, 0.3538], ["C", 0.4459, 0.6494, 0.3562], ["C", 0.5414, 0.3512, 0.3537], ["C", 0.6556, 0.0481, 0.3534], ["C", 0.7565, 0.7517, 0.3539], ["C", 0.8458, 0.4513, 0.3521], ["C", 0.9508, 0.151, 0.3511], ["C", 0.057, 0.854, 0.3487], ["C", 0.1432, 0.5454, 0.3478], ["Si", 0.0985, 0.1991, 0.3191], ["Si", 0.206, 0.9013, 0.3188], ["Si", 0.3, 0.5989, 0.3198], ["Si", 0.3974, 0.2998, 0.3199], ["Si", 0.5036, 0.9969, 0.3212], ["Si", 0.5994, 0.7, 0.3225], ["Si", 0.6946, 0.4021, 0.321], ["Si", 0.8024, 0.1006, 0.3199], ["Si", 0.9023, 0.8016, 0.319], ["Si", 0.9937, 0.4978, 0.3182], ["C", 0.15, 0.05, 0.2874], ["C", 0.45, 0.15, 0.2874], ["C", 0.35, 0.45, 0.2874], ["C", 0.65, 0.55, 0.2874], ["C", 0.55, 0.85, 0.2874], ["C", 0.85, 0.95, 0.2874], ["C", 0.75, 0.25, 0.2874], ["C", 0.05, 0.35, 0.2874], ["C", 0.95, 0.65, 0.2874], ["C", 0.25, 0.75, 0.2874], ["Si", 0.0, 0.0, 0.2554], ["Si", 0.3, 0.1, 0.2554], ["Si", 0.2, 0.4, 0.2554], ["Si", 0.5, 0.5, 0.2554], ["Si", 0.4, 0.8, 0.2554], ["Si", 0.7, 0.9, 0.2554], ["Si", 0.6, 0.2, 0.2554], ["Si", 0.9, 0.3, 0.2554], ["Si", 0.8, 0.6, 0.2554], ["Si", 0.1, 0.7, 0.2554], ["C", 0.25, 0.25, 0.2235], ["C", 0.35, 0.95, 0.2235], ["C", 0.45, 0.65, 0.2235], ["C", 0.55, 0.35, 0.2235], ["C", 0.65, 0.05, 0.2235], ["C", 0.75, 0.75, 0.2235], ["C", 0.85, 0.45, 0.2235], ["C", 0.95, 0.15, 0.2235], ["C", 0.05, 0.85, 0.2235], ["C", 0.15, 0.55, 0.2235], ["Si", 0.1, 0.2, 0.1916], ["Si", 0.2, 0.9, 0.1916], ["Si", 0.3, 0.6, 0.1916], ["Si", 0.4, 0.3, 0.1916], ["Si", 0.5, 1.0, 0.1916], ["Si", 0.6, 0.7, 0.1916], ["Si", 0.7, 0.4, 0.1916], ["Si", 0.8, 0.1, 0.1916], ["Si", 0.9, 0.8, 0.1916], ["Si", 1.0, 0.5, 0.1916], ["C", 0.15, 0.05, 0.1597], ["C", 0.45, 0.15, 0.1597], ["C", 0.35, 0.45, 0.1597], ["C", 0.65, 0.55, 0.1597], ["C", 0.55, 0.85, 0.1597], ["C", 0.85, 0.95, 0.1597], ["C", 0.75, 0.25, 0.1597], ["C", 0.05, 0.35, 0.1597], ["C", 0.95, 0.65, 0.1597], ["C", 0.25, 0.75, 0.1597], ["Si", 0.0, 0.0, 0.1277], ["Si", 0.3, 0.1, 0.1277], ["Si", 0.2, 0.4, 0.1277], ["Si", 0.5, 0.5, 0.1277], ["Si", 0.4, 0.8, 0.1277], ["Si", 0.7, 0.9, 0.1277], ["Si", 0.6, 0.2, 0.1277], ["Si", 0.9, 0.3, 0.1277], ["Si", 0.8, 0.6, 0.1277], ["Si", 0.1, 0.7, 0.1277], ["C", 0.25, 0.25, 0.0958], ["C", 0.35, 0.95, 0.0958], ["C", 0.45, 0.65, 0.0958], ["C", 0.55, 0.35, 0.0958], ["C", 0.65, 0.05, 0.0958], ["C", 0.75, 0.75, 0.0958], ["C", 0.85, 0.45, 0.0958], ["C", 0.95, 0.15, 0.0958], ["C", 0.05, 0.85, 0.0958], ["C", 0.15, 0.55, 0.0958], ["Si", 0.0967, 0.1973, 0.0622], ["Si", 0.2005, 0.8967, 0.0633], ["Si", 0.3011, 0.5981, 0.0641], ["Si", 0.3995, 0.2992, 0.0638], ["Si", 0.4993, 0.001, 0.0641], ["Si", 0.5973, 0.7039, 0.0646], ["Si", 0.7003, 0.4031, 0.064], ["Si", 0.8048, 0.1035, 0.0624], ["Si", 0.9022, 0.8018, 0.0643], ["Si", 0.9996, 0.4988, 0.064], ["C", 0.1483, 0.0443, 0.0296], ["C", 0.4505, 0.1495, 0.0313], ["C", 0.3494, 0.4476, 0.0313], ["C", 0.6467, 0.5556, 0.0325], ["C", 0.5487, 0.8531, 0.0315], ["C", 0.8561, 0.951, 0.0295], ["C", 0.7547, 0.259, 0.0293], ["C", 0.0465, 0.3492, 0.0299], ["C", 0.9504, 0.652, 0.0332], ["C", 0.2532, 0.744, 0.0316], ["Si", 0.0132, 0.9679, 0.9953], ["Si", 0.3017, 0.0908, 0.9992], ["Si", 0.1988, 0.3965, 0.9987], ["Si", 0.4982, 0.503, 0.0019], ["Si", 0.3972, 0.8047, 0.9992], ["Si", 0.6983, 0.909, 0.002], ["Si", 0.602, 0.2028, 0.0021], ["Si", 0.8936, 0.3378, 0.9951], ["Si", 0.794, 0.6224, 0.0038], ["Si", 0.1081, 0.6747, 0.0006], ["O", 0.5674, 0.1963, 0.5069], ["Nd", 0.6035, 0.6984, 0.5464], ["O", 0.5419, 0.732, 0.7307], ["N", 0.8282, 0.1536, 0.599], ["O", 0.0581, 0.058, 0.5283], ["N", 0.1915, 0.6657, 0.7852], ["Nd", 0.8593, 0.137, 0.9037], ["Nd", 0.9684, 0.5264, 0.7375], ["O", 0.0654, 0.6949, 0.5031], ["N", 0.7821, 0.5924, 0.8826], ["Nd", 0.8206, 0.1227, 0.7634], ["Nd", 0.5154, 0.9699, 0.7166], ["O", 0.2962, 0.1097, 0.8768], ["N", 0.0197, 0.1469, 0.6759], ["O", 0.4545, 0.1427, 0.4083], ["N", 0.0358, 0.3491, 0.4095], ["O", 0.6739, 0.2418, 0.7993], ["Nd", 0.5079, 0.0544, 0.8308], ["O", 0.6535, 0.958, 0.78], ["O", 0.2111, 0.3794, 0.4998], ["O", 0.4733, 0.5175, 0.5223], ["O", 0.5227, 0.5107, 0.8007], ["Nd", 0.9508, 0.6061, 0.6346], ["Nd", 0.3591, 0.8354, 0.6268], ["Nd", 0.6834, 0.4066, 0.4712], ["Nd", 0.1752, 0.9172, 0.9099], ["O", 0.4207, 0.6156, 0.6446], ["Nd", 0.1749, 0.193, 0.7309], ["Nd", 0.0266, 0.7969, 0.8145], ["Nd", 0.3022, 0.66, 0.7264], ["O", 0.8907, 0.9533, 0.4066], ["Nd", 0.5026, 0.3264, 0.7562], ["N", 0.3531, 0.1678, 0.7837], ["N", 0.0636, 0.439, 0.5992], ["N", 0.1116, 0.6222, 0.6863], ["O", 0.5472, 0.3508, 0.9773], ["N", 0.7416, 0.2524, 0.4115], ["O", 0.2931, 0.8993, 0.7007], ["Nd", 0.3358, 0.6193, 0.8393], ["O", 0.6559, 0.0573, 0.9777], ["Nd", 0.3909, 0.3118, 0.5402], ["O", 0.7796, 0.5909, 0.5113], ["O", 0.2275, 0.7258, 0.4055], ["Nd", 0.5932, 0.6873, 0.9072], ["O", 0.015, 0.001, 0.8663], ["Nd", 0.0745, 0.163, 0.6045], ["Nd", 0.1242, 0.1707, 0.828], ["N", 0.1603, 0.0547, 0.4113], ["O", 0.0016, 0.0323, 0.9519], ["O", 0.3138, 0.259, 0.6013], ["Nd", 0.6415, 0.6618, 0.6717], ["N", 0.894, 0.2998, 0.5], ["O", 0.732, 0.6978, 0.6022], ["O", 0.7419, 0.7626, 0.9769], ["O", 0.9593, 0.3119, 0.868], ["Nd", 0.802, 0.1212, 0.5329], ["O", 0.0609, 0.813, 0.976], ["N", 0.1065, 0.8939, 0.6135], ["O", 0.8364, 0.4928, 0.9764], ["O", 0.9702, 0.6662, 0.4038], ["O", 0.0111, 0.3028, 0.7658], ["O", 0.1376, 0.7061, 0.8774], ["N", 0.4965, 0.7936, 0.8513], ["O", 0.3163, 0.3785, 0.7118], ["Nd", 0.264, 0.4389, 0.6446], ["O", 0.0373, 0.0162, 0.7809], ["O", 0.6731, 0.8773, 0.4277], ["O", 0.6596, 0.1786, 0.7149], ["Nd", 0.7634, 0.9277, 0.6218], ["N", 0.8137, 0.488, 0.6827], ["Nd", 0.3224, 0.5763, 0.4667], ["Nd", 0.0606, 0.8963, 0.6813], ["O", 0.8653, 0.6738, 0.7816], ["O", 0.2576, 0.245, 0.9761], ["Nd", 0.1539, 0.8572, 0.5449], ["Nd", 0.6775, 0.4009, 0.8492], ["Nd", 0.8039, 0.258, 0.6635], ["O", 0.4168, 0.828, 0.4354], ["O", 0.4575, 0.6498, 0.9763], ["Nd", 0.8561, 0.7522, 0.4682], ["O", 0.3042, 0.4396, 0.4054], ["N", 0.1467, 0.5356, 0.9721], ["O", 0.7014, 0.8898, 0.5105], ["O", 0.8414, 0.814, 0.675], ["Nd", 0.9799, 0.5097, 0.9077], ["Nd", 0.6424, 0.7251, 0.7925], ["Nd", 0.9962, 0.4813, 0.5326], ["O", 0.476, 0.481, 0.8877], ["Nd", 0.429, 0.267, 0.9133], ["O", 0.7647, 0.5795, 0.4284], ["Nd", 0.5373, 0.9907, 0.4682], ["Nd", 0.0809, 0.214, 0.4681], ["N", 0.3456, 0.9464, 0.9716], ["O", 0.3883, 0.8299, 0.5562], ["N", 0.6206, 0.1913, 0.8842], ["N", 0.5118, 0.5138, 0.4359], ["O", 0.924, 0.2854, 0.9516], ["N", 0.5602, 0.9126, 0.6532]]}, "definitions": "The barrier for holes is the channel's valence edge less the insulator's, and that for electrons is the insulator's conduction edge less the channel's. By our own rule, the glass's valence edge passes over one filled level for every 20 anions, which in oxides usually puts it 0.2 to 0.7 eV under the highest, and with nitrogen can put it further. Its conduction edge passes over up to as many empty levels that are spread over fewer than ten atoms.", "run_times": ["r²SCAN and HSE06 on the channel's crystal in our DFT code (8 atoms): 9 s on 16 vCPUs (AMD EPYC).", "melt, quench and vibrations of the glass with PET-MAD, 6 runs (92 atoms): 1,351 to 1,465 s each on 4 vCPUs (AMD EPYC).", "r²SCAN relaxation of the glass in our DFT code, 6 runs (92 atoms): 174 to 1,582 s each on 16 vCPUs (AMD EPYC, Intel Xeon).", "levels of the glass in our DFT code, once with HSE06 and twice with dielectric-dependent PBE0, 6 runs (92 atoms): 245 to 805 s each on 16 vCPUs (AMD EPYC, Intel Xeon).", "melt and quench of the insulator on the channel with PET-MAD, 10 runs (228 atoms): 499 to 1,244 s each on 16 vCPUs (AMD EPYC, Intel Xeon).", "r²SCAN relaxation of the stack in our DFT code, 10 runs (228 atoms): 117 to 385 s each on 16 vCPUs (AMD EPYC, Intel Xeon)."]}